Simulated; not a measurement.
{"formula": "GaAlSb2", "space_group": "I-42d", "property": "point defect", "of": {"defect": "Ga on Al's site"}, "method": {"name": "DD-RSH-CAM supercell at one k-point, with the atoms held where r²SCAN+rVV10 left them after a search in PBEsol, and corrected for its size", "program": "VASP 6.6.1, with our DFT code for the band gap and the permittivities, and pydefect 0.10.1 for the correction", "known_error": "This sort of defect wasn't checked systematically, but donors' levels deeper than 0.1 eV were 0.4 eV from measured ones on average, and anion vacancies' 0.2 eV."}, "notes": ["Charges from +2 to −2 were calculated, in a supercell of 48 atoms whose images lie 11.5 Å apart. There, at one mean-value k-point, away from Γ, VASP relaxed 15 defect structures with PBEsol, and then, with r²SCAN+rVV10, the best at each charge that the defect held. A relaxation stops, often at its first step in the second functional, once it is predicted to gain under 4 meV more in the first or 8 meV in the second, and that gain is counted. One that runs out of steps may have up to 50 meV left. The size correction (after Kumagai and Oba) uses a static permittivity of 13.4 to 13.5 by axis.", "An electron that might trap itself beside it wasn't sought. Only the nearest neighbours are listed, so longer bonds may be left out.", "The remaining notes are on the crystal's structure and ground state.", "Without spin–orbit coupling, a narrow gap in r²SCAN+rVV10 of a compound of Sb, Te, Hg or Tl can be too wide as well as too narrow.", "With spin–orbit coupling a gap in r²SCAN+rVV10 is usually too narrow, so it needn't be nearer the real one than the gap without."], "structure": {"cell": {"a": 6.141, "c": 12.228}, "sites": [["Ga", "4a", 0, 0, 0], ["Al", "4b", 0, 0, 0.5], ["Sb", "8d", 0.2476, 0.25, 0.125]], "relaxed_in": "r²SCAN+rVV10", "starting_structure": "a calculated one from the Alexandria database"}, "values": {"host_band_gap_eV": 1.46, "stable_charges": [0], "transition_levels": []}, "ground_state": {"method": "r²SCAN+rVV10", "program": "our DFT code", "energy_above_hull_meV_per_atom": 3, "magnetic_order": "none"}, "notes_on_the_results": {"notes": ["VASP then ran DD-RSH-CAM on one of the defect's structures and on the perfect cell, with the atoms held. Those are the states that were stable in r²SCAN or might become so, and the hybrid hasn't tested any other charge. The valence-band top is the perfect cell's highest level, moved by r²SCAN's step from its k-point to the true top, and the gap of 1.5 eV is DD-RSH-CAM's by our DFT code. These values leave out spin–orbit coupling, which narrows the ground state's gap by 0.21 eV. DD-RSH-CAM's share of exact exchange falls from 100% at short range to 8% at long range, which is the inverse of the crystal's electronic permittivity, and is half way between at 0.4 Å.", "The defect is neutral at every Fermi level, with no level found in the gap. No positive state was found to be stable in the gap. No negative state was found to be stable in the gap.", "Counting from the valence-band top, the study from r²SCAN+rVV10's energies, in HSE06's gap of 1.4 eV, has no level in the gap.", "At a charge of 0, it has 4 Sb at 2.65 Å, where Al had 4 Sb at 2.66 Å."]}, "run_times": {"this_property": ["Our DFT code, r²SCAN DFPT permittivity and Born charges with their ground state (8 atoms, 5×5×5 k-mesh, 9×9×9 k-mesh for the density and further k-points of its own for the field's response): 66 s on 16 vCPUs (AMD EPYC).", "Our DFT code, RPA@r²SCAN dielectric matrix at one q-point with its ground state (8 atoms, 4 k-points, 962 empty bands, 150 eV screening cutoff): 23 s on 16 vCPUs (AMD EPYC).", "Our DFT code, DD-RSH-CAM single point (8 atoms, 75 k-points): 44 s on 16 vCPUs (AMD EPYC).", "Our DFT code, DD-RSH-CAM's screened stand-in single point with band energies (8 atoms, 75 k-points, bands at 5 k-points): 2.0 min on 16 vCPUs (AMD EPYC).", "Our DFT code, r²SCAN single point, 2 runs (8 atoms): 7 s (36 k-points) and 7 s (200 k-points) on 4 vCPUs (AMD EPYC).", "Our DFT code, r²SCAN single point with band energies, 3 runs (8 atoms): from 7 s (75 k-points, bands at 4 k-points) to 10 s (36 k-points, bands at 49 k-points) on 4 vCPUs (AMD EPYC), summing to 25 s.", "Our DFT code, HSE06 single point with band energies (8 atoms, 75 k-points, bands at 5 k-points): 89 s on 16 vCPUs (AMD EPYC).", "Our DFT code, r²SCAN DFPT Γ-point phonons, permittivity and Born charges with their ground state (8 atoms, 5×5×5 k-mesh, 9×9×9 k-mesh for the density and further k-points of its own for the field's response): 80 s on 16 vCPUs (AMD EPYC).", "pydefect, finite-size charge corrections, 14 runs: 2 to 3 s each on 4 vCPUs, summing to 29 s.", "Its runs, timed or not, include those on the perfect crystal, and the semilocal search for the defect's structures."]}}